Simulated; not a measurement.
{"formula": "PdInGa3", "space_group": "P2_1/m", "property": "electric field gradients and quadrupole couplings", "method": {"name": "r²SCAN", "program": "our DFT code", "known_error": "In our tests on 74 crystals, 83 quadrupole couplings of various elements lay typically 10% from the measured ones, and within 25% four times in five, though small ones can be far off."}, "notes": ["The gradients are for atoms at rest. Vzz is the tensor's principal value of largest size. A coupling is the size of eQVzz/h, for the isotope's tabulated quadrupole moment Q (Stone, IAEA, INDC(NDS)-0833, 2021). A site's number counts its element's sites in the structure's order.", "Spin–orbit coupling is left out, which can move the gradients at and beside In. In our tests it moved some heavy elements' by next to nothing, and Bi's in Bi₂Se₃ by over half.", "The gradient at Pd is what is left of large parts that cancel. In our repeats of gradients over 0.3 × 10²¹ V/m² that passed our other checks, our DFT code's and VASP's sizes differed by over a quarter at 3 of 36 sites of Pd and 12 of 55 of Pt."], "caution": "Some of these results are doubtful; see the notes after them.", "values": {"sites": {"Pd": {"Vzz_1e21_V_per_m2": -3.96, "asymmetry": 0.38, "isotope": "105Pd", "quadrupole_coupling_size_MHz": 63.1, "highest_NQR_line_MHz": 18.4}, "In": {"Vzz_1e21_V_per_m2": 10.1, "asymmetry": 0.77, "isotope": "115In", "quadrupole_coupling_size_MHz": 188, "highest_NQR_line_MHz": 29.7}, "Ga1": {"Vzz_1e21_V_per_m2": -10.9, "asymmetry": 0.19, "Vzz_axis": "towards a neighbouring Ga", "isotope": "69Ga", "quadrupole_coupling_size_MHz": 45.0, "highest_NQR_line_MHz": 22.6}, "Ga2": {"Vzz_1e21_V_per_m2": -3.63, "asymmetry": 0.7, "Vzz_axis": "towards a neighbouring Pd", "isotope": "69Ga", "quadrupole_coupling_size_MHz": 15.0, "highest_NQR_line_MHz": 8.08}, "Ga3": {"Vzz_1e21_V_per_m2": -1.42, "asymmetry": 0.08, "Vzz_axis": "towards a neighbouring Pd", "isotope": "69Ga", "quadrupole_coupling_size_MHz": 5.88, "highest_NQR_line_MHz": 2.95}}}, "structure": {"cell": {"a": 6.325, "b": 3.832, "c": 8.085, "beta": 110.88}, "sites": [["Pd", "2e", -0.0014, 0.25, 0.2497], ["In", "2e", 0.3512, 0.25, 0.8429], ["Ga", "2e", 0.4227, 0.25, 0.3474], ["Ga", "2e", 0.8336, 0.25, 0.9012], ["Ga", "2e", 0.8527, 0.25, 0.5165]], "relaxed_in": "r²SCAN", "starting_structure": "a calculated one from the Alexandria database"}, "ground_state": {"method": "r²SCAN", "program": "our DFT code", "energy_above_hull_meV_per_atom": 54, "magnetic_order": "none"}, "notes_on_the_results": {"notes": ["By Löwdin's projections, Ga1's p orbital along the axis of Vzz holds 0.78 electrons, and the two across it 0.56 each on average; Ga2's p orbital along the axis of Vzz holds 0.72 electrons, and the two across it 0.64 each on average; Ga3's p orbital along the axis of Vzz holds 0.72 electrons, and the two across it 0.67 each on average. These counts move charge from anions to cations, so they compare only between sites with like neighbours, and to about 0.03 electron. In our tests such counts followed large changes of a gradient, but not always those of about 10%.", "At Pd and In, a coarser mesh of k-points may change the gradient by up to a quarter, or by 0.04 × 10²¹ V/m² where it is small."]}, "run_times": {"this_property": ["Our DFT code, r²SCAN single point with electric field gradients, 2 runs (10 atoms): 23 s (1,056 k-points) and 39 s (2,100 k-points) on 16 vCPUs (AMD EPYC).", "Our DFT code, r²SCAN single point (10 atoms, 480 k-points): 15 s on 16 vCPUs (AMD EPYC).", "Together these used 21 vCPU-minutes."]}}